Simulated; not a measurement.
{"formula": "Lu2Mo3O12", "space_group": "Pbcn", "property": "point defect", "of": {"defect": "Lu vacancy"}, "method": {"name": "HSE06 supercell at one k-point, with the atoms held where r²SCAN left them after a search in PBEsol, and corrected for its size", "program": "VASP 6.6.1, with our DFT code for the band gap and the permittivities, and pydefect 0.10.1 for the correction", "known_error": "This sort of defect wasn't checked systematically, but donors' levels deeper than 0.1 eV were 0.3 eV from measured ones on average, and anion vacancies' 0.5 eV; it binds localised holes less deeply than our study in r²SCAN, by up to 2 eV in the widest gaps."}, "notes": ["Charges from +3 to −3 were calculated, in a supercell of 68 atoms whose images lie 9.9 Å apart. There, at one mean-value k-point, away from Γ, VASP relaxed 71 defect structures with PBEsol, and then, with r²SCAN, the best at each charge that the defect held. A relaxation stops, often at its first step in the second functional, once it is predicted to gain under 4 meV more in the first or 8 meV in the second, and that gain is counted. One that runs out of steps may have up to 50 meV left. The size correction (after Kumagai and Oba) uses a static permittivity of 6.7 to 7.3 by axis.", "VASP then ran HSE06 on six of the defect's structures and on the perfect cell, with the atoms held. Those are the states that were stable in r²SCAN or might become so, and the hybrid hasn't tested any other charge. The valence-band top is the perfect cell's highest level, moved by r²SCAN's step from its k-point to the true top, and the gap of 5.5 eV is HSE06's by our DFT code.", "Only the nearest neighbours are listed, so longer bonds may be left out.", "In such a compound of Mo, HSE06's gap may be too wide as well as too narrow, and the levels' depths err with it.", "The remaining notes are on the crystal's structure and ground state.", "In a wide-gap oxide of Ti, V, Nb, Ta, Mo or W, the gap in r²SCAN is typically 0 to 15% below the measured edge of absorption, by our tests."], "caution": "Some of these results are doubtful; see the notes after them.", "values": {"host_band_gap_eV": 5.49, "stable_charges": null, "transition_levels": [{"charges": "+2/0", "above_valence_band_eV": null, "below_conduction_band_eV": null}, {"charges": "0/-3", "above_valence_band_eV": null, "below_conduction_band_eV": null}]}, "structure": {"cell": {"a": 13.753, "b": 9.877, "c": 9.982}, "sites": [["Lu", "8d", 0.1183, 0.2492, 0.0338], ["Mo", "4c", 0, 0.974, 0.25], ["Mo", "8d", 0.1439, 0.3939, 0.383], ["O", "8d", 0.0312, 0.3221, 0.4268], ["O", "8d", 0.0602, 0.1286, 0.8682], ["O", "8d", 0.0858, 0.0778, 0.1684], ["O", "8d", 0.1399, 0.4298, 0.9102], ["O", "8d", 0.1668, 0.3616, 0.2122], ["O", "8d", 0.2364, 0.3216, 0.4826]], "relaxed_in": "r²SCAN", "starting_structure": "a calculated one from the Materials Project"}, "ground_state": {"method": "r²SCAN", "program": "our DFT code", "energy_above_hull_meV_per_atom": 0, "magnetic_order": "none"}, "notes_on_the_results": {"notes": ["The study in r²SCAN has these doubts. The closed shell at a charge of −1 came out unstable beside a stable open one, from whose structure it wasn't started. So a lower form or spin of it may have been missed, and its energy and levels aren't settled. That charge may be the lowest in mid-gap, so the energy there isn't settled. By this method a hole also traps itself in the perfect crystal, by 0.65 eV, so no more than the rest of its depth binds it to the defect. The hybrid ran only on its structures, so a level beside a charge of −1 isn't settled here either.", "At a charge of +1 it was run only without spin, between two states that have spin. So a lower state there may have been missed, and the level that skips it isn't settled.", "As the Fermi level rises through the gap, the defect's charge seems to go from +2 to 0, then −3. (+2/0) isn't settled, and came out 1.95 eV above the valence-band top and 3.53 eV below the conduction-band bottom. It takes more than one electron at once (negative U), and there the charge +1 lies 0.11 eV higher. (0/−3) isn't settled, and came out 2.63 eV above the valence-band top and 2.85 eV below the conduction-band bottom. It takes more than one electron at once (negative U), and there the charge −1 lies 0.10 eV higher and −2 lies 0.47 eV higher.", "Counting from the valence-band top, the study from r²SCAN's energies, in the same gap, has (+2/0) at 1.82 eV; (0/−2) at 2.50 eV; (−2/−3) at 2.77 eV. That study's energy at a charge of −2 isn't plain r²SCAN's, whose self-interaction tends to spread a carrier. The trapped hole's energy is taken from its orbital, as calculated in the same structure without that carrier. Not all of that study's levels are settled.", "At a charge of −3, its 6 nearest O (at first 2.18 to 2.21 Å away) move by 0.2 to 0.4 Å outwards. At a charge of 0, with one unpaired electron and 92% of the atoms' spin on two O, one O atom nearby moves 2.0 Å towards the site, and then has 1 Mo at 1.69 Å, while 4 other O atoms move 1.0 to 1.3 Å, and two O have formed a bond of 1.32 Å. At a charge of +2, with one unpaired electron and 94% of the atoms' spin on two O, one O atom nearby moves 2.8 Å, and then has 1 O at 1.25 Å, while 2 other O atoms move 2.0 to 2.2 Å towards the site, and 3 atoms have between them formed 2 O–O bonds of 1.25 to 1.56 Å.", "At a charge of +2, HSE06 leaves a force of 1.7 eV/Å, net of any in the perfect cell, on an atom, so that state might gain up to some tenths of an eV by relaxing. With self-interaction taken out, the study in r²SCAN traps a hole 2.77 eV from the valence-band top, at a charge of −2. Methods can differ by half an eV or more on such a carrier, even on one structure.", "At a charge of +3, +2, +1 and −1 at least one starting structure didn't settle, or rearranged the whole cell, and is left out. At a charge of −1 or above, the vacancy's holes can bond the anions around it in many ways. So further starting structures brought those anions together, or moved one towards the empty site. The most promising new structures, if any, were also relaxed in r²SCAN, and count where it finds them clearly lower. A still lower one isn't ruled out."]}, "run_times": {"this_property": ["Our DFT code, r²SCAN single point (68 atoms, 8 k-points): 43 s on 4 vCPUs (Intel Xeon 6975P-C).", "Our DFT code, HSE06 single point with band energies (68 atoms, 4 k-points, bands at 4 k-points): 17 min on 32 vCPUs (AMD EPYC).", "Our DFT code, r²SCAN single point with band energies (68 atoms, 3×3×3 k-mesh, bands at 4 k-points): 2.1 min on 4 vCPUs (Intel Xeon Platinum 8259CL).", "Our DFT code, r²SCAN DFPT Γ-point phonons, permittivity and Born charges with their ground state (68 atoms, 8 k-points, further k-points of its own for the field's response): 8.0 min on 16 vCPUs (AMD EPYC).", "pydefect, finite-size charge corrections, 93 runs: 1 to 7 s each on 4 vCPUs, summing to 3.9 min.", "Its runs, timed or not, include those on the perfect crystal, and the semilocal search for the defect's structures."]}}